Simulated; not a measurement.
{"formula": "LaRuAs2", "space_group": "I4/mmm", "property": "relaxed structure and formation energy", "method": {"name": "r²SCAN", "program": "dft", "known_error": "On compounds other than oxides and halides in our tests, it missed measured formation enthalpies by 0.06 eV per atom and volumes by 1.6% on average. Its competing phases and elements may have used any of our builds. Put on one zero, their energies agreed within 0.13 meV per atom in nine of ten, but about one magnetic run in fifty ended in another state."}, "notes": ["A learned potential took the relaxation's first steps, and DFT finished it. No distortion of lower symmetry was looked for, except any that an order of spins or orbitals brings, so the crystal may be unstable against one.", "The hull is built from a list of measured and predicted phases of these elements, in the same method. Most of those were relaxed by a learned potential and then loosely by DFT, which in a few left the potential's cell as it was.", "In our tests the cohesive energies of 22 transition metals missed by 0.4 eV per atom on average, and a compound carries its elements' errors in proportion.", "The states at the Fermi level are averaged over about 0.1 eV.", "A label such as As1 counts that element's sites, in the structure's order.", "The formation energy is relative to double hcp La, hcp Ru and black As (not its usual form).", "Our list of phases has no other structure of this formula, so none was compared."], "structure": {"cell": {"a": 4.157, "c": 19.964}, "sites": [["La", "4e", 0, 0, 0.1125], ["Ru", "4d", 0, 0.5, 0.25], ["As", "4c", 0, 0.5, 0], ["As", "4e", 0, 0, 0.3136]], "relaxed_in": "r²SCAN", "before_relaxation": {"source": "a calculated one from the Alexandria database", "space_group": "I4/mmm", "cell": {"a": 4.172, "c": 19.933}, "sites": [["La", "4e", 0, 0, 0.1138], ["Ru", "4d", 0, 0.5, 0.25], ["As", "4c", 0, 0.5, 0], ["As", "4e", 0, 0, 0.3154]]}}, "values": {"formation_energy_eV_per_atom": -1.012, "energy_above_hull_meV_per_atom": 76, "cohesive_energy_eV_per_atom": 5.0, "band_gap_eV": 0.0, "states_at_fermi_level_per_eV_per_atom": 0.33, "unenhanced_sommerfeld_coefficient_mJ_per_K2_per_mol_of_atoms": 0.77, "density_g_per_cm3": 7.51, "volume_Å3_per_atom": 21.56, "magnetic_order": "none", "dimensions_of_bonding": 3, "is_polar": false, "nearest_neighbours_Å": {"Ru–As": 2.44, "As–As": 2.94, "La–As": 3.06}, "neighbours": {"La": "8 As (4 at 3.06 and 4 at 3.29 Å) and 4 Ru at 3.44 Å [1 more As at 4.02 Å]", "Ru": "4 As at 2.44 Å, 4 Ru at 2.94 Å and 4 La at 3.44 Å [RuAs₄ tetrahedron, angles 106 to 117°]", "As1": "4 As at 2.94 Å and 4 La at 3.06 Å", "As2": "4 Ru at 2.44 Å and 4 La at 3.29 Å"}, "lowest_mixture_of_other_formulas": [{"formula": "LaAs", "space_group": "Fm-3m", "share_of_atoms": 0.5, "formation_energy_eV_per_atom": -1.838, "structure_is_from": "the Materials Project"}, {"formula": "RuAs2", "space_group": "Pnnm", "share_of_atoms": 0.375, "formation_energy_eV_per_atom": -0.451, "structure_is_from": "the Materials Project"}, {"formula": "Ru", "share_of_atoms": 0.125}], "energy_above_that_mixture_meV_per_atom": 76}, "notes_on_the_results": {"notes": ["Through its 8 As, La shares faces with 5 La, edges with 4 Ru, and corners with 8 La and 8 Ru. Through its 4 As, Ru shares edges with 4 La and 4 Ru, and corners with 8 La and 4 Ru (Ru–As–Ru 117°).", "No lower state came from starting with parallel spins."]}, "run_times": {"relaxation_and_ground_state": ["The learned potential PET-MAD, first guess at the structure, which DFT may not use (8 atoms): 11 s on 4 vCPUs (AMD EPYC).", "r²SCAN single point, 5 runs (8 atoms): from 10 s (243 k-points, light settings) to 17 s (576 k-points) on 4 vCPUs (AMD EPYC), summing to 69 s.", "r²SCAN relaxation (8 atoms, 243 k-points, 5 steps): 17 s on 4 vCPUs (AMD EPYC).", "r²SCAN single point with band energies (8 atoms, 256 k-points, bands at 157 k-points): 11 s on 16 vCPUs (AMD EPYC).", "Together these used 9.4 vCPU-minutes."]}}